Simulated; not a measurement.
{"formula": "Y4Zr2In3N3", "space_group": "C2/c", "property": "plasma frequency and Fermi velocity", "method": {"name": "r²SCAN", "program": "The DFT code and BoltzTraP2 26.3.1", "known_error": "In our tests on 28 metals, its plasma frequencies missed the measured ones by 13% in the median and were mostly too high, most of all in the magnets Fe and FeSn, at 1.7 and 2.6 times the measured."}, "notes": ["BoltzTraP2 interpolated the bands from 2341 irreducible k-points. The sums over the Fermi surface are at 300 K, without spin–orbit coupling. The plasma frequency is Drude's, unscreened. All electrons are taken to have one mean free path λ, which isn't calculated. Correlations that make electrons heavier are left out."], "values": {"plasma_frequency_eV": 3.33, "rms_fermi_velocity_1e5_m_per_s": 4.28, "resistivity_times_mean_free_path_1e-16_ohm_m2": 21.8, "lowest_plasma_frequency_eV": 1.13, "highest_plasma_frequency_eV": 4.01, "resistivity_times_mean_free_path_along_best_axis_1e-16_ohm_m2": 15.4, "resistivity_times_mean_free_path_along_worst_axis_1e-16_ohm_m2": 120}, "structure": {"cell": {"a": 10.391, "b": 6.003, "c": 15.641, "beta": 102.92}, "sites": [["Y", "8f", 0.113, 0.0787, 0.0882], ["Y", "8f", 0.2181, 0.0862, 0.4118], ["Zr", "8f", 0.0602, 0.4145, 0.9247], ["In", "4e", 0, 0.8785, 0.25], ["In", "8f", 0.1477, 0.4353, 0.2488], ["N", "4c", 0.25, 0.25, 0], ["N", "8f", 0.0794, 0.2615, 0.5]], "relaxed_in": "r²SCAN", "starting_structure": "a calculated one from the Open Quantum Materials Database"}, "ground_state": {"method": "r²SCAN", "program": "dft", "energy_above_hull_meV_per_atom": 77, "magnetic_order": "none"}, "notes_on_the_results": {"notes": ["The plasma frequency is 4.01 eV along a, 3.99 along b and 1.13 normal to the ab plane, with a root mean square of 3.33. On their own k-mesh, these sums have 0.46 states per eV and atom at the Fermi level.", "The resistivity times λ is 15.4 × 10⁻¹⁶ Ω m² along a, 15.6 along b and 120 normal to the ab plane, with a harmonic mean of 21.8."]}, "run_times": {"this_property": ["r²SCAN single point with band energies, 11 runs (24 atoms, 98 k-points): from 17 s (bands at 50 k-points) to 3.7 min (bands at 1,025 k-points) on 16 vCPUs, summing to 18 min.", "BoltzTraP2, band interpolation and Boltzmann transport, 5 runs (24 atoms, 8 bands): from 3 s (50 irreducible k-points) to 24 s (2,341 irreducible k-points) on 4 vCPUs (Intel Xeon), summing to 41 s.", "Together these used 4.8 vCPU-hours."]}}